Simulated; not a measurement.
{"formula": "NiPd2Pt", "space_group": "P4/mmm", "property": "electric field gradients and quadrupole couplings", "method": {"name": "r²SCAN", "program": "our DFT code", "known_error": "These runs use our DFT code's usual PAW data, as the ground state did."}, "notes": ["The gradients are for atoms at rest. Vzz is the tensor's principal value of largest size. A coupling is the size of eQVzz/h, for the isotope's tabulated quadrupole moment Q (Stone, IAEA, INDC(NDS)-0833, 2021).", "Spin–orbit coupling is left out, which can move the gradients at and beside Pt. In our tests it moved some heavy elements' by next to nothing, and Bi's in Bi₂Se₃ by over half.", "We haven't compared a gradient at Pt with measurement, so the known error doesn't cover it.", "The gradients are those of the magnetic state, whose order, uneven filling of the orbitals or slight distortion can give a site a gradient or an asymmetry that the structure's symmetry forbids. Where it makes a site's atoms differ, the largest is given. An NQR line leaves out the hyperfine field of that order, which would split it.", "The remaining notes are on the crystal's structure and ground state.", "r²SCAN can give a metal moments that are too large, or that the real one lacks, and can choose the wrong order."], "caution": "Some of these results are doubtful; see the notes after them.", "structure": {"cell": {"a": 3.832, "c": 3.836}, "sites": [["Ni", "1a", 0, 0, 0], ["Pd", "2e", 0, 0.5, 0.5], ["Pt", "1c", 0.5, 0.5, 0]], "relaxed_in": "r²SCAN", "starting_structure": "a calculated one from the Alexandria database"}, "values": {"sites": {"Ni": {"Vzz_1e21_V_per_m2": -4.05, "asymmetry": 0.0, "isotope": "61Ni", "quadrupole_coupling_size_MHz": 15.9, "highest_NQR_line_MHz": 7.94}, "Pd": {"Vzz_1e21_V_per_m2": 1.36, "asymmetry": 0.27, "isotope": "105Pd", "quadrupole_coupling_size_MHz": 21.7, "highest_NQR_line_MHz": 6.41}, "Pt": {"Vzz_1e21_V_per_m2": -2.07, "asymmetry": 0.0, "Vzz_axis": "along c"}}}, "ground_state": {"method": "r²SCAN", "program": "our DFT code", "energy_above_hull_meV_per_atom": 55, "magnetic_order": "ferromagnetic"}, "notes_on_the_results": {"notes": ["By Löwdin's projections in our DFT code, Pt's d orbitals hold 9.03 electrons, and dxy + dx²−y² − (dxz + dyz)/2 − dz² is +0.05, with z along the axis of Vzz. These counts move charge from anions to cations, so they compare only between sites with like neighbours, and to about 0.03 electron. A positive imbalance makes Vzz more positive, but uneven p orbitals, which aren't counted, often outweigh it.", "The gradient at Pd and Pt is what is left of large parts that cancel. In our repeats of gradients over 0.3 × 10²¹ V/m² that passed our other checks, our DFT code's and VASP's sizes differed by over a quarter at 3 of 36 sites of Pd.", "The gradient at Ni is less sure than the known error says. In our repeats of gradients over 0.3 × 10²¹ V/m² that passed our other checks, our DFT code's and VASP's sizes differed by over a quarter at 17 of 48 sites of Ni, against 4% of the sites of most other elements.", "At Ni and Pd, a coarser mesh of k-points may change the gradient by up to a quarter, or by 0.04 × 10²¹ V/m² where it is small.", "The remaining notes are on the crystal's structure and ground state.", "The crystal lies 55 meV per atom above another structure of this formula, one built by analogy with a form of CoPd₂Pt, in space group P4mm."]}, "run_times": {"this_property": ["Our DFT code, r²SCAN single point with electric field gradients, 3 runs (4 atoms, 17,640 k-points, spin-polarised): 57 to 96 s each on 16 vCPUs (Intel Xeon), summing to 3.5 min.", "Our DFT code, r²SCAN search for the lowest filling of the orbitals with electric field gradients (4 atoms, 17,640 k-points, spin-polarised): 3.5 min on 16 vCPUs (Intel Xeon).", "Our DFT code, r²SCAN single point with electric field gradients on a coarser k-mesh as a check, 3 runs (4 atoms, 6,750 k-points, spin-polarised): 81 s to 2.3 min each on 4 vCPUs (Intel Xeon), summing to 5.7 min.", "Our DFT code, r²SCAN search for the lowest filling of the orbitals with electric field gradients on a coarser k-mesh as a check (4 atoms, 6,750 k-points, spin-polarised): 3.7 min on 4 vCPUs (Intel Xeon).", "Our DFT code, r²SCAN single point (4 atoms, 3,456 k-points, spin-polarised): 1.9 min on 4 vCPUs (Intel Xeon).", "Together these used 2.6 vCPU-hours."]}}